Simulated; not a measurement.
{"formula": "BaNi2P4", "space_group": "Fddd", "property": "optical response and colour of a metal", "method": {"name": "r²SCAN", "program": "dft", "known_error": "In our tests on 21 metals, its reflectance near 633 nm missed the measured one by 4 percentage points in the median, but by 19 to 28 in copper, TiN and AuAl₂, and in an earlier test by 38 in VN."}, "notes": ["The spectrum is that of independent particles, without local fields or spin–orbit coupling. The free electrons' damping isn't calculated, but taken as 0.1 eV. The transitions between bands are smeared by 0.1 eV, and their lifetimes, which would smooth peaks and dips, are left out.", "A reflectance is a flat surface's at normal incidence, and the colour is that of its mirror reflection in daylight. They and ε are means over polarisations. The film is free-standing and has that mean ε, and the sunlight is AM1.5G. The sphere is far smaller than the wavelength, and a value for a range is a mean over photon energy.", "The lowest plasmon is taken as the first energy at which ε₁ rises through zero with an ε₂ under 2, or under 5 if that zero is sharp. The strongest peak of energy loss can lie far higher. Over 8 eV ε₁ often grazes zero, so the plasmon can be many eV wide, and another zero could have counted. Its energy hasn't been tested against measurement."], "caution": "The crystal's structure or ground state is in some doubt; see the notes after the results.", "values": {"unscreened_plasma_energy_of_free_electrons_eV": 2.66, "least_unscreened_plasma_energy_over_polarisations_eV": 2.33, "polarisation_of_plasmon_and_onset": "along b", "lowest_plasmon_eV": 16.84, "interband_onset_eV": null, "reflectance_percent": {"450 nm": 41, "550 nm": 43, "633 nm": 42, "650 nm": 42}, "permittivity_at_633_nm": {"ε1": 7.2, "ε2": 13}, "interband_ε2": {"0.5 eV": 40, "0.75 eV": 25, "1 eV": 20, "1.25 eV": 15, "1.5 eV": 12, "2 eV": 13, "3 eV": 12, "5 eV": 7.5}, "colour_CIELAB": {"L*": 71, "a*": -2, "b*": 2, "C*": 3}, "sunlight_absorbed_by_an_opaque_piece_percent": 54, "daylight_through_a_10_nm_film_percent": 31, "width_of_hyperbolic_range_eV": 0.0, "absorption_of_a_small_sphere_in_water_um2_per_um3": {"400 to 700 nm": 14, "700 to 1350 nm": 7.3}, "mean_interband_ε2_from_800_to_2500_nm": 21}, "structure": {"origin_choice": 2, "cell": {"a": 5.278, "b": 9.801, "c": 18.818}, "sites": [["Ba", "8a", 0.125, 0.125, 0.125], ["Ni", "16g", 0.125, 0.125, 0.5053], ["P", "32h", 0.0658, 0.3179, 0.5669]], "relaxed_in": "r²SCAN", "starting_structure": "a guess, made by putting other elements into another crystal's structure, and relaxing or resizing it with learned potentials"}, "ground_state": {"method": "r²SCAN", "program": "dft", "energy_above_hull_meV_per_atom": 25, "magnetic_order": "none"}, "notes_on_the_results": {"notes": ["The free electrons' plasma energy is 2.66 eV (2.6 along a, 3.0 along b and 2.3 along c). The plasmon is given for light polarised along b, where the crystal conducts best. That polarisation's ε₁ first rises through zero at 1.17 eV, but with an ε₂ of 12 that is too damped to count as a plasmon. The lowest zero that is sharp, or has little loss, is the plasmon at 16.84 eV.", "For light polarised along b, the ε₂ of the transitions between bands is already over 1 at 0.3 eV, the lowest energy that is looked at, so no onset is given. A clear window, in which it stays under 1 just above the plasmon, is looked for only where the plasmon lies under 5 eV.", "At 633 nm, depending on the polarisation, it reflects 43% along a, 43% along b and 40% along c, a contrast of 3 points.", "The absorption of a small sphere of it in water has no strong, clear peak between 0.5 and 5 eV, but rises to 49 μm² per μm³ by 5 eV. The sphere's plasmon needs ε₁ near −3.5 and a small ε₂.", "From 5.97 eV to 7.81 eV, ε₁ is negative for one polarisation and positive for another, and that is the widest of several such stretches. But to count as hyperbolic it has to be larger in size than ε₂ in both, and no such range is 0.05 eV wide. Within that stretch it comes nearest at 6.73 eV, where ε is −1.5 + 8.3i along a, 0.84 + 6.8i along b and 1.3 + 7.6i along c.", "The remaining notes are on the crystal's structure and ground state.", "The crystal lies 25 meV per atom above another structure of this formula, one from the Materials Project in space group Immm."]}, "run_times": {"this_property": ["r²SCAN single point with independent-particle optics (14 atoms, 320 k-points, 160-point k-mesh for the optics, 170 bands, k·p interpolation between the k-points): 1.8 min on 16 vCPUs (Intel Xeon)."]}}